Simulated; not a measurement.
{"formula": "MgScAlO4", "space_group": "R3m", "property": "surface energy and band edges", "of": {"face": "(1 1 -2 0)", "termination": "MgScAlO4, with MgScAlO4 at 1.62 Å beneath it as cut"}, "method": {"name": "r²SCAN on a slab, with HSE06 for the band edges that are marked so", "program": "dft", "known_error": "In our tests on ten faces, ionisation energies were on average 0.4 eV off in HSE06 and 0.8 in r²SCAN, and up to 1.1 and 1.7 too low (MgO), and seven faces' affinities 0.3 and 0.4 eV off on average, and up to 0.9 and 1.2; the surface energy is untested."}, "notes": ["The band edges are the crystal's own, and leave out the face's states in the gap.", "The cut breaks 8.6 Sc–O (2.13 Å), 4.3 Al–O (1.87 Å) and 4.3 Mg–O (1.95 Å) bonds per nm², for the two new faces together.", "The slab is bare and stoichiometric. A learned potential (PET-OMat) chose its cut and starting positions, from which r²SCAN relaxed it, with its middle held. A reconstruction may have been missed.", "The remaining notes are on the crystal's structure and ground state.", "The gap in r²SCAN is typically 20 to 30% too narrow, by our tests."], "caution": "Some of these results are doubtful; see the notes after them.", "structure": {"cell": {"a": 3.241, "c": 24.816}, "sites": [["Mg", "3a", 0, 0, 0], ["Sc", "3a", 0, 0, 0.2125], ["Al", "3a", 0, 0, 0.4301], ["O", "3a", 0, 0, 0.0959], ["O", "3a", 0, 0, 0.355], ["O", "3a", 0, 0, 0.5046], ["O", "3a", 0, 0, 0.9203]], "relaxed_in": "r²SCAN", "starting_structure": "a calculated one from the Materials Project", "slab": {"atoms": 77, "thickness_A": 17.8, "surface_cell": {"a": 5.61, "b": 8.48, "gamma": 77.3}}}, "values": {"surface_energy_J_per_m2": 1.41, "ionisation_energy_eV": 5.92, "electron_affinity_eV": 0.84, "ionisation_energy_hse06_eV": 6.67, "electron_affinity_hse06_eV": 0.55, "gap_at_face_eV": 4.47, "empty_surface_states_below_conduction_bottom_eV": 0.61, "tensile_surface_stress_averaged_over_directions_N_per_m": 1.2, "outer_atoms_move_out_from_slab_middle_A": {"Mg": 0.0, "Sc": -0.23, "Al": -0.2, "O": {"least": -0.16, "greatest": 0.18}}}, "ground_state": {"method": "r²SCAN", "program": "dft", "energy_above_hull_meV_per_atom": 54, "magnetic_order": "none"}, "notes_on_the_results": {"notes": ["The lowest of the face's empty states lies only 1.45 eV under the vacuum level, and so may reach well outside the face."]}, "run_times": {"this_property": ["The learned potential PET-OMat, first guess at the structure, which DFT may not use (7 atoms): 7 s on 4 vCPUs (Intel Xeon).", "The learned potential PET-OMat, screening and relaxations of candidate slabs, 6 runs (at most 128 atoms): from 44 s (1 face) to 4.2 min (13 faces) on 16 vCPUs, summing to 10 min.", "r²SCAN single point, 17 runs: from 24 s (42 atoms, 21 k-points, cell with vacuum) to 3.0 min (56 atoms, 102 k-points, cell with vacuum) on 16 vCPUs (Intel Xeon), summing to 22 min.", "r²SCAN single point, 10 runs: from 10 s (7 atoms, 154 k-points) to 3.5 min (7 atoms, 3,060 k-points) on 4 vCPUs (Intel Xeon), summing to 14 min.", "r²SCAN single point, 3 runs (7 atoms): from 9 s (180 k-points) to 11 s (189 k-points) on 4 vCPUs, summing to 30 s.", "r²SCAN relaxation in a fixed cell, 2 runs (6 k-points, cell with vacuum): 32 s (77 atoms, 6 steps) and 36 s (49 atoms, 5 steps) on 16 vCPUs (Intel Xeon).", "r²SCAN single point with band energies (77 atoms, 12 k-points, bands at 29 k-points, cell with vacuum): 1.9 min on 16 vCPUs (Intel Xeon).", "r²SCAN single point with band energies (7 atoms, 100 k-points, bands at 1 k-point): 5 s on 4 vCPUs (Intel Xeon).", "HSE06 single point with band energies (7 atoms, 100 k-points, bands at 4 k-points): 17 s on 16 vCPUs (Intel Xeon).", "HSE06 single point (49 atoms, 6 k-points, cell with vacuum): 58 s on 16 vCPUs (Intel Xeon).", "Together these used 11 vCPU-hours.", "These runs were for 8 cuts of its faces together."]}}